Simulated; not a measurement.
{"formula": "Li4FeSi2O7", "space_group": "Cc", "property": "magnetic ordering temperature, exchange couplings and magnons", "method": {"name": "r²SCAN+U (U = 2.5 eV on Fe) fit to collinear orders' energies, with a classical Monte Carlo", "program": "The DFT code and UppASD 6.0.2", "known_error": "On oxides and fluorides with a U it was mostly too low, and came within a quarter of the measured ordering temperature for 7 of 9 in our first test but only 1 of 11 in a second, where it gave 0.1 to 2 times the measured one, and it was far too high for a ferromagnetic iodide."}, "notes": ["These values belong to the calculated collinear order, which may well not be the real one, and another order would have others.", "The couplings are from the energies of collinear orders, with the relaxed crystal held. 16 runs were made, in cells of up to 56 atoms. The k-meshes have 18 to 36 points.", "The model leaves out anisotropy, which can hold a collinear order against a small gain.", "The Curie–Weiss temperature is much rougher than an ordering temperature, and can have the wrong sign where couplings compete.", "A coupling's neighbours are the number of such pairs that an atom of its first site has, on average.", "With the same couplings, quantum spins S would have mean-field and Curie–Weiss temperatures (S + 1)/S times as large as these classical ones.", "With a U the couplings and magnons may still be too strong. Classical spins order too low, which can hide that in the temperature.", "The remaining notes are on the crystal's structure and ground state.", "In our tests on oxides, the gap in r²SCAN with a U missed measured ones by 0.5 eV on average, and was about as often too wide as too narrow.", "r²SCAN+U can choose the wrong magnetic order, or give one to a crystal that really has none."], "caution": "Some of these results are doubtful; see the notes after them.", "structure": {"cell": {"a": 13.196, "b": 5.407, "c": 7.989, "beta": 94.69}, "sites": [["Li", "4a", 0, 0.1476, 0], ["Li", "4a", 0.0697, 0.3224, 0.3537], ["Li", "4a", 0.1993, 0.3397, 0.0701], ["Li", "4a", 0.2735, 0.187, 0.4229], ["Fe", "4a", 0.4265, 0.1624, 0.1488], ["Si", "4a", 0.1407, 0.172, 0.7089], ["Si", "4a", 0.351, 0.3324, 0.7753], ["O", "4a", 0.0534, 0.3163, 0.8069], ["O", "4a", 0.1128, 0.1141, 0.1757], ["O", "4a", 0.1668, 0.3173, 0.5422], ["O", "4a", 0.2492, 0.1859, 0.8425], ["O", "4a", 0.3207, 0.3806, 0.2376], ["O", "4a", 0.3867, 0.1916, 0.6093], ["O", "4a", 0.4412, 0.3149, 0.9252]], "relaxed_in": "r²SCAN+U (U = 2.5 eV on Fe)", "starting_structure": "a calculated one from the Materials Project"}, "values": {"curie_temperature_K": null, "mean_field_temperature_K": null, "curie_weiss_temperature_K": -0.48, "model_keeps_the_order": false, "magnon_bandwidth_meV": null, "mean_spins_with_what_they_induce_μB": {"Fe": 4.0}, "chief_couplings": [{"pair": "Fe–Fe", "distance_Å": 4.36, "neighbours": 2, "J_meV": -0.01}, {"pair": "Fe–Fe", "distance_Å": 5.41, "neighbours": 2, "J_meV": -0.08}, {"pair": "Fe–Fe", "distance_Å": 5.41, "neighbours": 2, "J_meV": 0.03}, {"pair": "Fe–Fe", "distance_Å": 7.13, "neighbours": 2, "J_meV": -0.01}, {"pair": "Fe–Fe", "distance_Å": 7.13, "neighbours": 2, "J_meV": 0.0}, {"pair": "Fe–Fe", "distance_Å": 7.49, "neighbours": 2, "J_meV": 0.0}, {"pair": "Fe–Fe", "distance_Å": 7.99, "neighbours": 2, "J_meV": 0.0}]}, "ground_state": {"method": "r²SCAN+U", "program": "dft", "energy_above_hull_meV_per_atom": 13, "magnetic_order": "ferromagnetic", "kind_of_order_is_decided_in_this_method": false}, "notes_on_the_results": {"notes": ["They are fitted to E = −Σ J e·e over pairs of unit vectors, so a positive J favours parallel spins. There are 7 couplings, out to 8.0 Å, which take in those of longer bonds. The fit misses the energies by 0.00 meV per spin, where those energies span 0.22 meV per spin. One of the orders lies 0.17 meV per spin below the calculated order.", "All of one atom's couplings add up to: Fe −0.12 meV.", "Cooled in UppASD, the model ends in a spiral or canted state, 0.17 meV per spin below this order. In that state the Fe–Fe pairs at 4.36 Å that are parallel in this order have a mean cosine of −0.95, and the Fe–Fe pairs at 5.41 Å that are parallel in this order have a mean cosine of −0.03.", "In a classical Monte Carlo (UppASD) the cooled state orders at 0.39 K, against 0.85 K in mean field. Since that state isn't the collinear order that was calculated, neither of its temperatures is given as a value.", "The remaining notes are on the crystal's structure and ground state.", "The magnetic order is undecided, since the lowest states are too close to rank with confidence."]}, "run_times": {"this_property": ["r²SCAN+U single point, 16 runs (spin-polarised): from 11 s (28 atoms, 36 k-points) to 65 s (56 atoms, 24 k-points) on 16 vCPUs, summing to 9.1 min.", "UppASD, classical Heisenberg Monte Carlo temperature scan with the model's ground state (2 spins and 14 couplings per cell, supercells of some thousands of spins): 22 s on 16 vCPUs (AMD EPYC).", "Together these used 2.5 vCPU-hours."]}}